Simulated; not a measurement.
{"property": "how strain changes a hop's barrier", "host": "monoclinic ZrO2", "formula": "ZrO2", "defect": "an interstitial Cr", "symbol": "Cr_i", "method": "Plane-wave PAW DFT, in a supercell of 144 sites with one k-point away from Γ, Gaussian smearing of 0.01 eV and no symmetry, at 0 K and without vibrations, dispersion or spin–orbit coupling. The starts are the lowest form and the highest saddle of the lowest path for long-range travel that a search with elastic bands had found in r²SCAN, without strain and with an older build. r²SCAN relaxed the atoms to 0.005 eV/Å without strain, and to 0.01 at each strain of the series. The saddle, to twice those forces, came from a minimum-mode search that tested its curvature and order once but not its ends, and was mostly followed by relaxations across that mode and our own Newton steps along it. HSE06 and PBEsol each moved the atoms again, without strain. Each method has its own lattice and elastic constants, and its cutoff's middle is 570 eV in r²SCAN, 510 eV in HSE06 and 510 eV in PBEsol. Each relaxed cell was searched for lower electronic states, with an open shell's net spin held. A strained one starts from the unstrained structure and magnetic order, so another form may come lower under strain. Dipoles come from the stress less the perfect supercell's, averaged over the defect's own symmetry. Charged formation energies have Kumagai and Oba's correction, with r²SCAN's static permittivity and its slope in the strain. Their dipoles take the band edge's own slope, in place of the program's estimated offset. A barrier is a plain difference of energies.", "known_error": "This kind missed its check against measurements. The main methods missed five measured migration volumes, all small, by 93% of their mean size on average. Only one was in a host with a gap, germanium, where r²SCAN has the right sign but over twice the size. No saddle's anisotropy was checked. A migration volume can depend on the supercell's size, mostly in oxides and Ge. In r²SCAN a larger supercell changed 13 of 77 migration volumes by over 10% and 0.5 Å³, with a median of 19% among those. Ten of them were among the 32 in oxides, and two among the five in Ge.", "definitions": "Strain and stress are positive in tension. The conventional cell's a lies along x and its b in the plane of x and y, and tensors are listed as xx, yy, zz, yz, xz and xy. The elastic dipole is minus the formation energy's slope in the strain, with the atoms' chemical potentials fixed. The relaxation volume is that energy's slope in the pressure, where 1 Å³ is 6.24 meV/GPa. It's the crystal's change of volume at a fixed number of sites. An atom's listed neighbours are only its nearest, and may leave out bonds that are over about a tenth longer. A charged defect's values depend on where its electrons go, and have the Fermi level tied to the valence band's top unless they name the conduction band. Where a strain splits either edge, dipoles and slopes take its mean. The barrier is the saddle's energy over the lowest form's, which needn't lie beside it, and leaves out the defect's formation. The migration dipole is the saddle's less the mean over the lowest form's orientations, and a positive migration volume means that pressure raises the barrier. Under biaxial strain the crystal is a film on the named plane with a free face, and under uniaxial stress a bar along the named direction with free sides, both by linear elasticity.", "notes": ["Another saddle on the path lay within 0.15 eV of this one, and could become the highest under strain.", "This charge needn't be the stable one at a given Fermi level.", "The series changes the barrier by more than the margin at which the search met another form. No such rival was strained, so at the larger strains this needn't be the barrier to travel.", "Without strain, one such path runs only along one line, or any equivalent one, and the search found none as low that spreads further.", "All the methods share a supercell and k-point that needn't have the host's symmetry. Where an unpaired electron has nearly equal orbitals to choose from, that can pick one or turn the dipole.", "At a volume change of -1.5% in r²SCAN, the lowest form may have changed its form, as an atom moved 0.33 Å.", "At a biaxial strain of -2% in r²SCAN, the lowest form may have changed its form, as an atom moved 0.32 Å.", "At a biaxial strain of -1% in r²SCAN, the lowest form may have changed its form, as an atom moved 0.33 Å.", "At some strains the program doubted the state or energy of the saddle (changed_orbitals)."], "host_crystal": {"space_group": "P2_1/c", "a_b_c_Å": {"r²SCAN": [5.153, 5.225, 5.33], "HSE06": [5.15, 5.197, 5.323], "PBEsol": [5.128, 5.211, 5.296]}, "β_in_r²SCAN_degrees": 99.4, "volume_per_atom_Å3": {"r²SCAN": 11.8, "HSE06": 11.71, "PBEsol": 11.63}, "bulk_modulus_GPa": {"r²SCAN": 176, "HSE06": 203, "PBEsol": 170}, "elastic_constants_in_r²SCAN_GPa": {"C11": 320, "C12": 175, "C13": 88, "C15": 48, "C22": 399, "C23": 166, "C25": -6, "C33": 248, "C35": 9, "C44": 86, "C46": -10, "C55": 89, "C66": 130}, "band_gap_eV": {"r²SCAN": 4.15, "HSE06": 5.3, "PBEsol": 3.59}, "gap_under_pressure_meV_per_GPa": {"r²SCAN": 0.8, "HSE06": -3.6, "PBEsol": 6.0}}, "lowest_form": {"charge": 3, "net_spin_μB": 3, "structure_in_r²SCAN": {"point_group_within_0.04_Å": "1", "in_words": "One Cr lies between the sites, with 5 O at 1.90 to 1.99 Å and 2 Zr at 2.57 to 2.72 Å. The host's other largest moves are O by 0.45 Å, Zr by 0.39 Å and Zr by 0.33 Å. The largest moments, in μB, are 2.52 on Cr.", "nearest_atoms_Å": ["Cr 0.00 0.00 0.00", "O 0.74 -1.56 -0.79", "O 0.14 0.90 -1.68", "O 0.25 -0.69 1.77", "O -0.31 1.72 0.82", "O -1.76 -0.92 0.08", "Zr -1.75 0.42 1.83", "Zr 2.15 -0.12 -1.66"]}, "Bader_charges_and_volumes_in_r²SCAN": "Cr +1.73 e and 7.8 Å³; the perfect host's O -1.34 e and 12.7 Å³; the perfect host's Zr +2.69 e and 10.0 Å³", "elastic_dipole_eV": {"r²SCAN": [1.2, 15.1, 10.7, 0.1, -5.0, -8.5], "HSE06": [3.4, 15.4, 14.9, 0.2, -5.6, -8.6], "PBEsol": [0.0, 14.6, 8.7, 0.4, -4.1, -7.2]}, "relaxation_volume_Å3": {"r²SCAN": 7.4, "HSE06": 9.0, "PBEsol": 6.1}, "relaxation_volume_with_the_Fermi_level_at_the_conduction_band_Å3": {"r²SCAN": 7.8, "HSE06": 7.3, "PBEsol": 8.9}}, "saddle": {"charge": 3, "net_spin_μB": 3, "structure_in_r²SCAN": {"point_group_within_0.04_Å": "1", "in_words": "One Cr lies between the sites, with 5 O at 1.85 to 2.11 Å. One Zr lies between the sites, with 6 O at 1.95 to 2.33 Å. A site of Zr, which in the perfect crystal has 7 neighbours at a mean 2.16 Å, is empty, with 6 O at 2.15 to 2.28 Å and 1 O at 2.46 Å from its middle. The host's other largest moves are O by 0.41 Å, O by 0.31 Å, O by 0.31 Å and O by 0.30 Å. The largest moments, in μB, are 2.53 on Cr.", "nearest_atoms_Å": ["Cr -1.56 -0.02 0.23", "Zr 1.22 0.13 -0.69", "O -1.50 -1.33 1.53", "O -3.08 1.01 0.75", "O 2.17 1.00 0.77", "O -0.70 -1.10 -1.15", "O 1.55 -1.76 -0.22", "O -0.91 1.35 1.61", "O -0.47 1.35 -0.95", "O 2.33 1.65 -1.72", "O 1.86 -0.66 -2.61", "O 1.08 -0.78 2.51", "O -3.33 -1.35 -0.34"]}, "Bader_charges_and_volumes_in_r²SCAN": "Cr +1.70 e and 8.2 Å³; Zr +2.57 e and 10.4 Å³", "elastic_dipole_eV": {"r²SCAN": [6.9, 27.0, 18.3, -0.8, 3.2, -2.4], "HSE06": [8.5, 27.6, 22.4, -1.3, 2.5, -2.3], "PBEsol": [5.2, 25.7, 16.2, -0.5, 4.3, -2.8]}, "relaxation_volume_Å3": {"r²SCAN": 11.5, "HSE06": 13.4, "PBEsol": 9.7}, "relaxation_volume_with_the_Fermi_level_at_the_conduction_band_Å3": {"r²SCAN": 11.9, "HSE06": 11.7, "PBEsol": 12.5}}, "hop": {"largest_moves_between_its_ends": "Cr by (-2.2, 0.0, -1.4) Å", "barrier_eV": {"r²SCAN": 2.29, "HSE06": 2.32, "PBEsol": 2.11}, "migration_dipole_eV": {"r²SCAN": [5.7, 11.9, 7.5, -0.8, 8.2, -2.4], "HSE06": [5.1, 12.2, 7.5, -1.3, 8.1, -2.3], "PBEsol": [5.2, 11.1, 7.5, -0.5, 8.5, -2.8]}, "migration_volume_Å3": {"r²SCAN": 4.1, "HSE06": 4.4, "PBEsol": 3.6}, "slopes_of_the_barrier": {"meV_per_%_of_biaxial_strain": {"(0 0 1)": {"r²SCAN": -70, "HSE06": -68, "PBEsol": -62}}, "meV_per_%_of_strain_under_uniaxial_stress": {"[1 0 0]": {"r²SCAN": 43, "HSE06": 49, "PBEsol": 48}}}, "classical_rates_with_an_assumed_prefactor_of_1e13_per_s": {"at_400_°C": {"log10_of_hops_per_s": {"r²SCAN": -4.1, "HSE06": -4.4, "PBEsol": -2.8}, "factor_at_1_GPa_of_pressure": {"r²SCAN": 0.64, "HSE06": 0.62, "PBEsol": 0.68}, "range_of_the_methods_in_decades": 1.6}}}, "agreement_of_the_methods": "Each of the defect's volumes and slopes has 3 methods. Of the 7 that aren't close to zero, they agree on every sign, and their range is a median 18% of the largest size.", "series_in_r²SCAN": {"hydrostatic_pressure": {"volume_change_%": [-1.5, 0.0, 1.5], "pressure_GPa": [2.44, 0.0, -2.84], "lowest_form": {"mean_distance_from_Cr_to_its_5_nearest_O_Å": [1.969, 1.927, 1.928]}, "saddle": {"mean_distance_from_Cr_to_its_4_nearest_O_Å": [1.935, 1.941, 1.949]}, "barrier_eV": [2.365, 2.289, 2.228]}, "biaxial_strain_on_(0 0 1)": {"strain_%": [-2.0, -1.0, 0.0, 1.0, 2.0], "stress_GPa": [-7.99, -4.03, 0.0, 3.92, 7.67], "volume_change_per_unit_strain": 0.99, "lowest_form": {"mean_distance_from_Cr_to_its_5_nearest_O_Å": [1.968, 1.971, 1.927, 1.925, 1.925]}, "saddle": {"mean_distance_from_Cr_to_its_4_nearest_O_Å": [1.919, 1.93, 1.941, 1.952, 1.96]}, "barrier_eV": [2.501, 2.38, 2.289, 2.231, 2.188]}, "uniaxial_stress_along_[1 0 0]": {"strain_%": [-1.0, 0.0, 1.0], "stress_GPa": [-2.08, 0.0, 2.22], "volume_change_per_unit_strain": 0.52, "lowest_form": {"mean_distance_from_Cr_to_its_5_nearest_O_Å": [1.931, 1.927, 1.924]}, "saddle": {"mean_distance_from_Cr_to_its_4_nearest_O_Å": [1.939, 1.941, 1.944]}, "barrier_eV": [2.251, 2.289, 2.338]}}, "run_times": ["r²SCAN relaxation and search for lower states of the perfect supercell, in the DFT code (144 atoms): 147 s on 8 vCPUs (AMD EPYC).", "r²SCAN relaxation and search for lower states, in the DFT code (145 atoms): 340 s on 8 vCPUs (Intel Xeon).", "r²SCAN relaxations and searches for lower states under strain of the perfect supercell, in the DFT code, 3 runs (144 atoms): 333 to 593 s each on 8 vCPUs (AMD EPYC).", "r²SCAN relaxations and searches for lower states under strain, in the DFT code (145 atoms): 4,377 s on 8 vCPUs (Intel Xeon).", "r²SCAN saddle search and search for lower states, in the DFT code (145 atoms): 1,240 s on 8 vCPUs (AMD EPYC).", "r²SCAN saddle searches and searches for lower states under strain, in the DFT code (145 atoms): 6,834 s on 8 vCPUs (Intel Xeon).", "HSE06 relaxation and search for lower states of the perfect supercell, in the DFT code (144 atoms): 37 s on one H200.", "HSE06 relaxation and search for lower states, in the DFT code (145 atoms): 1,132 s on 16 vCPUs (Intel Xeon).", "HSE06 saddle search and search for lower states, in the DFT code (145 atoms): 1,681 s on 16 vCPUs (AMD EPYC).", "PBEsol relaxation and search for lower states of the perfect supercell, in the DFT code (144 atoms): 89 s on 8 vCPUs (AMD EPYC).", "PBEsol relaxation and search for lower states, in the DFT code (145 atoms): 193 s on 8 vCPUs (Intel Xeon).", "PBEsol saddle search and search for lower states, in the DFT code (145 atoms): 2,998 s on 8 vCPUs (Intel Xeon)."]}